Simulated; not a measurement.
{"formula": "Na5ReO6", "space_group": "C2/m", "property": "orbital make-up of the electronic states", "method": {"name": "r²SCAN, with Löwdin's projections of the states", "program": "our DFT code", "known_error": "In our tests on 61 crystals, our DFT code and VASP agreed within 0.05 eV on a centre and 1 point on a share nine times in ten, but another choice of orbitals often changes a share by 10 to 60% of itself, and typically moves a centre by 0.1 eV, or by 0.3 for an early metal's d and 0.7 for a metal's p."}, "notes": ["Our DFT code projects the states on free atoms' orbitals, made orthogonal by Löwdin's method, and our own script averages over energy, so counts and shares are approximate.", "A shell's centre is the mean energy of the middle 80% of its filled states, over all its element's atoms, and its marks are the means around their 10% and 90% points. Its count includes its share of the bonds, so a formally empty shell has one too.", "What a shell has below the lowest energy that is counted, as in the 2s bands of N, O and F, is left out, so its count can be short.", "Energies are from the valence-band top, and states are counted down to −12 eV. A shell may have gaps between its marks, so its centre is a mean and needn't be a level. Weight in a distant band can pull a mark far out, and the centre too.", "The shares of the highest filled and the lowest empty state are means over any states that are degenerate with them. Those within 0.3 eV can differ, since a flatter band nearby can outweigh that state.", "The rest of the states lies in shells that aren't named, such as most elements' outer s, or in no orbital, as between the atoms. Most metals' empty p shells aren't projected on, so their neighbours' counts and shares take in part of that weight.", "These states are calculated without spin–orbit coupling, which would split Re 5d.", "The remaining notes are on the crystal's structure and ground state.", "The gap in r²SCAN is typically 20 to 30% too narrow, by our tests."], "values": {"filled_shells": {"Re 5d": {"electrons_per_atom": 3.8, "centre_eV": -4.42, "lower_mark_eV": -4.7, "upper_mark_eV": -4.2}, "O 2p": {"electrons_per_atom": 5.0, "centre_eV": -1.65, "lower_mark_eV": -4.5, "upper_mark_eV": -0.1}}, "shares_within_0.3_eV_of_the_valence_band_top_percent": {"O 2p": 99, "the rest": 1}, "shares_within_0.3_eV_of_the_conduction_band_bottom_percent": {"Re 5d": 54, "O 2p": 37, "the rest": 9}, "shares_of_the_highest_filled_state_percent": {"O 2p": 99, "the rest": 1}, "shares_of_the_lowest_empty_state_percent": {"Re 5d": 56, "O 2p": 32, "the rest": 12}}, "structure": {"cell": {"a": 5.639, "b": 9.668, "c": 5.564, "beta": 110.62}, "sites": [["Na", "2a", 0, 0, 0], ["Na", "4g", 0, 0.3271, 0], ["Na", "4h", 0, 0.1662, 0.5], ["Re", "2d", 0, 0.5, 0.5], ["O", "4i", 0.2968, 0, 0.7045], ["O", "8j", 0.2088, 0.3613, 0.7136]], "relaxed_in": "r²SCAN", "starting_structure": "a calculated one from the Materials Project"}, "ground_state": {"method": "r²SCAN", "program": "our DFT code", "energy_above_hull_meV_per_atom": 0, "magnetic_order": "none"}, "run_times": {"this_property": ["Our DFT code, r²SCAN single point with density of states (12 atoms, 180 k-points, 1,584-point k-mesh for the density of states): 21 s on 16 vCPUs (AMD EPYC)."]}}